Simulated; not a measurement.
{"formula": "CuO", "space_group": "P4_2/mmc", "property": "relaxed structure and ground state", "method": {"name": "vdW-DF3-opt2", "program": "VASP 6.6.1", "in_general": "The crystal is relaxed with density functional theory in VASP, a plane-wave PAW code, using vdW-DF3-opt2, a nonlocal van der Waals functional, with spin. DFT starts from a learned potential's guess (PET-MAD or PET-OMat) where that lies near the starting structure, and from the starting structure too where the guess goes far. A few collinear magnetic orders are tried wherever a moment survives, and the relaxation keeps the starting symmetry unless such an order lowers it. All this is at 0 K, for perfectly ordered crystals, without zero-point energy, spin–orbit coupling or a Hubbard U. VASP gives the energies, forces and stresses, and our own optimiser moves the atoms and the cell, with the stress corrected for the finite cutoff."}, "values": {"volume_Å3_per_atom": 10.93, "density_g_per_cm3": 6.04, "formation_energy_eV_per_atom": -0.716, "band_gap_eV": 0.0, "magnetic_order": "none"}, "structure": {"cell": {"a": 2.917, "c": 5.141}, "sites": [["Cu", "2c", 0, 0.5, 0], ["O", "2e", 0, 0, 0.25]], "relaxed_in": "vdW-DF3-opt2", "starting_structure": "a measured one from the Crystallography Open Database", "before_relaxation": {"space_group": "C2/c", "cell": {"a": 4.684, "b": 3.423, "c": 5.129, "beta": 99.54}, "sites": [["Cu", "4c", 0.25, 0.25, 0], ["O", "4e", 0, 0.0816, 0.25]]}}, "measured": ["The calculation began from the structure of COD 7212242 (Volanti et al., CrystEngComm, 2010, doi:10.1039/b922978g)."], "notes_on_the_results": {"notes": ["Relaxed CuO: space group P4_2/mmc, 4 atoms in the primitive cell, 10.93 Å³ per atom, 6.04 g/cm³", "The crystal began in space group C2/c with 4 atoms in the primitive cell, and ended within 0.03 Å of this higher symmetry.", "Neighbours: Cu has 4 O at 1.94 Å and 4 Cu at 2.92 Å [CuO₄ square, angles 83 to 97°]. O has 4 Cu at 1.94 Å.", "DFT ends in this structure both from the starting structure and from a learned potential's guess.", "Formation energy: −0.716 eV per atom, from fcc Cu (space group Fm-3m) and O₂ molecules.", "Magnetism: no moments. No lower state came from starting with parallel or opposed spins.", "Band gap (vdW-DF3-opt2): none, so it is a metal. The density of states at the Fermi level, averaged over about 0.1 eV, is 0.55 per eV per atom."]}, "run_times": {"this_calculation": ["VASP, vdW-DF3-opt2 single point, 12 runs (light settings): from 17 s (4 atoms, 294 k-points) to 1.9 min (8 atoms, 150 k-points, spin-polarised) on 16 vCPUs, summing to 9.1 min.", "The learned potential PET-OMat, finite-difference Hessian to precondition DFT's relaxation, 4 runs (4 atoms): 9 to 11 s each on 4 vCPUs (AMD EPYC), summing to 39 s.", "VASP, vdW-DF3-opt2 relaxation, 4 runs (4 atoms): from 49 s (192 k-points, 3 steps) to 3.4 min (486 k-points, 6 steps) on 16 vCPUs, summing to 9.6 min.", "VASP, vdW-DF3-opt2 single point with band energies (4 atoms, 980 k-points, bands at 380 k-points): 59 s on 16 vCPUs (AMD EPYC).", "Together these used 5.3 vCPU-hours."]}}